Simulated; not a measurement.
{"formula": "Ti2Cu2Zn", "space_group": "Cmmm", "property": "magnetic ground state among collinear orders", "method": {"name": "r²SCAN", "program": "dft", "known_error": "On metals with no moment on V to Ni or in an f shell in our tests, it told rightly whether a magnet has a net moment or is an antiferromagnet in 4 of 7, gave moments to 7 of 18 that have no magnetic order, and made weak magnets' moments several times too large. Its competing phases and elements may have used any of our builds. Put on one zero, their energies agreed within 0.13 meV per atom in nine of ten, but about one magnetic run in fifty ended in another state."}, "values": {"magnetic_order": "none", "kind_of_order_is_decided_in_this_method": true, "net_moment_μB_per_formula_unit": 0.0}, "structure": {"cell": {"a": 4.199, "b": 12.736, "c": 2.586}, "sites": [["Ti", "4i", 0, 0.1152, 0], ["Cu", "4j", 0, 0.3008, 0.5], ["Zn", "2c", 0.5, 0, 0.5]], "relaxed_in": "r²SCAN", "starting_structure": "a calculated one from the Alexandria database"}, "ground_state": {"method": "r²SCAN", "program": "dft", "energy_above_hull_meV_per_atom": 45}, "notes_on_the_results": {"notes": ["No lower state came from starting with parallel or opposed spins. The first, coarse run had moments, which died in the relaxation."]}}